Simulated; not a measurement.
{"formula": "Rb2KLaCl6", "space_group": "P2_1/c", "property": "electric field gradients and quadrupole couplings", "method": {"name": "r²SCAN+rVV10", "program": "dft", "known_error": "In our tests on 74 crystals, 83 quadrupole couplings of various elements lay typically 10% from the measured ones, and within 25% four times in five, though small ones can be far off."}, "notes": ["The gradients are for atoms at rest. Vzz is the tensor's principal value of largest size. A coupling is the size of eQVzz/h, for the isotope's tabulated quadrupole moment Q (Stone, IAEA, INDC(NDS)-0833, 2021). A site's number counts its element's sites in the structure's order.", "The remaining notes are on the crystal's structure and ground state.", "The gap of a halide in r²SCAN+rVV10 is typically 25 to 35% too narrow, by our tests."], "caution": "Some of these results are doubtful; see the notes after them.", "structure": {"cell": {"a": 7.554, "b": 8.161, "c": 13.017, "beta": 123.31}, "sites": [["Rb", "4e", 0.2147, 0.0786, 0.7457], ["K", "2a", 0, 0, 0], ["La", "2d", 0.5, 0, 0.5], ["Cl", "4e", 0.1465, 0.1813, 0.4466], ["Cl", "4e", 0.2587, 0.7133, 0.4332], ["Cl", "4e", 0.3834, 0.0483, 0.2594]], "relaxed_in": "r²SCAN+rVV10", "starting_structure": "a calculated one from the Alexandria database"}, "values": {"sites": {"Rb": {"Vzz_1e21_V_per_m2": -1.97, "asymmetry": 0.85, "isotope": "87Rb", "quadrupole_coupling_size_MHz": 6.36, "highest_NQR_line_MHz": 3.54}, "K": {"Vzz_1e21_V_per_m2": 0.6, "asymmetry": 0.7, "isotope": "39K", "quadrupole_coupling_size_MHz": 0.881, "highest_NQR_line_MHz": 0.475}, "La": {"Vzz_1e21_V_per_m2": -1.46, "asymmetry": 0.51, "isotope": "139La", "quadrupole_coupling_size_MHz": 7.27, "highest_NQR_line_MHz": 1.52}, "Cl1": {"Vzz_1e21_V_per_m2": 1.57, "asymmetry": 0.75, "Vzz_axis": "towards a neighbouring La", "isotope": "35Cl", "quadrupole_coupling_size_MHz": 3.1, "highest_NQR_line_MHz": 1.69}, "Cl2": {"Vzz_1e21_V_per_m2": 2.2, "asymmetry": 0.67, "Vzz_axis": "towards a neighbouring La", "isotope": "35Cl", "quadrupole_coupling_size_MHz": 4.34, "highest_NQR_line_MHz": 2.33}, "Cl3": {"Vzz_1e21_V_per_m2": 1.66, "asymmetry": 0.71, "Vzz_axis": "towards a neighbouring La", "isotope": "35Cl", "quadrupole_coupling_size_MHz": 3.27, "highest_NQR_line_MHz": 1.77}}}, "ground_state": {"method": "r²SCAN+rVV10", "program": "dft", "energy_above_hull_meV_per_atom": 45, "magnetic_order": "none"}, "notes_on_the_results": {"notes": ["By Löwdin's projections, Cl1's p orbital along the axis of Vzz holds 1.83 electrons, and the two across it 1.90 each on average; Cl2's p orbital along the axis of Vzz holds 1.82 electrons, and the two across it 1.90 each on average; Cl3's p orbital along the axis of Vzz holds 1.82 electrons, and the two across it 1.90 each on average. These counts move charge from anions to cations, so they compare only between sites with like neighbours, and to about 0.03 electron. In our tests an imbalance of under 0.2 electron followed the gradient poorly.", "Where the asymmetry is near 1, Vzz's sign and axis say little."]}, "run_times": {"this_property": ["r²SCAN+rVV10 single point with electric field gradients (20 atoms, 60 k-points): 21 s on 16 vCPUs (Intel Xeon).", "r²SCAN+rVV10 single point (20 atoms, 60 k-points): 23 s on 16 vCPUs (Intel Xeon).", "Together these used 12 vCPU-minutes."]}}